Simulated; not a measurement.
{"formula": "AgSb(PO4)2", "space_group": "P-3", "property": "Seebeck coefficient against doping and temperature", "of": {"carriers": "holes"}, "method": {"name": "Boltzmann equation at a constant relaxation time, on HSE06's bands with spin–orbit coupling, as our own script fitted them to its levels and r²SCAN's", "program": "The DFT code and BoltzTraP2 26.3.1", "known_error": "In our only tests with gaps over 1 eV in r²SCAN, on three oxides and TiCoSb, whose gaps reach 2.2 eV, it fell short of all 14 measured coefficients, typically by a third."}, "notes": ["BoltzTraP2 interpolated the bands from 100 k-points that symmetry leaves distinct, and misses further points near the edges by about 1 meV.", "Each mass is that of one parabolic band with as many holes and the same conductivity or Seebeck coefficient.", "The values without an axis are for grains of all orientations side by side.", "While one sign of carrier conducts, the coefficient depends on how the relaxation time changes with energy, and not on its length. The second set of values has scattering in proportion to the density of states, which in doped crystals missed measurements by more, nearly always falling short, and sometimes had the wrong sign.", "Doping only moves the Fermi level in the static crystal's bands, which is crude at 10²¹ per cm³. Phonon drag and polarons are left out, and whether the crystal can be so doped or so heated isn't calculated.", "The remaining notes are on the crystal's structure and ground state.", "r²SCAN puts Cu's and Ag's filled d levels too high, so such a compound's gap is typically 0.8 to 1.5 eV too narrow, and can close.", "With spin–orbit coupling a gap in r²SCAN is usually too narrow, so it needn't be nearer the real one than the gap without."], "caution": "Some of these results are doubtful; see the notes after them.", "values": {"net_doping_per_cm3": [1e+18, 1e+19, 1e+20, 1e+21], "seebeck_coefficient_microvolt_per_K": {"300 K": [668, 470, 278, 125], "600 K": [786, 588, 391, 208], "900 K": [838, 640, 442, 248]}, "seebeck_coefficient_with_scattering_by_density_of_states_microvolt_per_K": {"300 K": [588, 391, 199, 54], "600 K": [707, 509, 314, 144], "900 K": [787, 589, 393, 212]}, "seebeck_coefficient_by_axis_microvolt_per_K": {"a": {"300 K": [679, 482, 290, 137], "600 K": [799, 601, 404, 219], "900 K": [847, 649, 451, 256]}, "c": {"300 K": [634, 436, 242, 75], "600 K": [724, 526, 329, 142], "900 K": [774, 576, 378, 186]}}, "conductivity_over_relaxation_time_1e18_per_ohm_m_s": {"300 K": [0.0061, 0.061, 0.59, 4.7], "600 K": [0.0045, 0.045, 0.45, 4.1], "900 K": [0.0038, 0.038, 0.38, 3.7]}, "conductivity_over_relaxation_time_by_axis_1e18_per_ohm_m_s": {"a": {"300 K": [0.0068, 0.068, 0.66, 5.8], "600 K": [0.0056, 0.056, 0.56, 5.3], "900 K": [0.005, 0.05, 0.5, 4.9]}, "c": {"300 K": [0.0047, 0.046, 0.44, 2.6], "600 K": [0.0023, 0.023, 0.22, 1.7], "900 K": [0.0015, 0.015, 0.14, 1.2]}}, "fermi_level_below_the_valence_band_top_eV": {"300 K": [-0.14, -0.08, -0.01, 0.07], "600 K": [-0.34, -0.22, -0.1, 0.03], "900 K": [-0.57, -0.39, -0.21, -0.02]}, "conductivity_mass_in_electron_masses": {"300 K": [4.6, 4.6, 4.8, 6.0], "600 K": [6.3, 6.3, 6.3, 6.9], "900 K": [7.3, 7.3, 7.4, 7.7]}, "seebeck_mass_in_electron_masses": {"300 K": [3.9, 3.9, 4.0, 4.8], "600 K": [4.8, 4.8, 4.9, 5.1], "900 K": [4.8, 4.8, 4.8, 4.8]}, "highest_power_factor_over_relaxation_time_1e10_W_per_m_K2_s": {"300 K": 7.4, "600 K": 18, "900 K": 23}, "doping_at_that_power_factor_per_cm3": {"300 K": 1e+21, "600 K": 1e+21, "900 K": 1e+21}, "seebeck_coefficient_at_that_power_factor_microvolt_per_K": {"300 K": 125, "600 K": 208, "900 K": 248}, "gap_of_these_bands_eV": 4.02}, "structure": {"cell": {"a": 4.737, "c": 7.79}, "sites": [["Ag", "1a", 0, 0, 0], ["Sb", "1b", 0, 0, 0.5], ["P", "2d", "1/3", "2/3", 0.2721], ["O", "2d", "1/3", "2/3", 0.0821], ["O", "6g", 0.0422, 0.3488, 0.348]], "relaxed_in": "r²SCAN", "starting_structure": "a calculated one from the Alexandria database"}, "ground_state": {"method": "r²SCAN", "program": "dft", "energy_above_hull_meV_per_atom": 28, "magnetic_order": "none"}, "notes_on_the_results": {"notes": ["The bands are r²SCAN's, corrected by a fit to HSE06's own levels at 53 k-points. Near the edges the fit misses a point that is left out of it by about 3 meV, on average.", "The bands have a gap of 4.02 eV, against a gap of 2.67 eV in r²SCAN with spin–orbit coupling.", "Within 0.3 eV of their top, the valence bands have maxima at Γ (one valley) and at Γ (one valley, 0.21 eV lower).", "The highest power factor is sought among the dopings of 10¹⁷ to 10²¹ per cm³ that give the coefficient the carriers' own sign, and leave the Fermi level within 0.5 eV of the gap. At 300, 600 and 900 K it is still rising at one of those limits."]}, "run_times": {"this_property": ["r²SCAN+SOC single point with band energies, 5 runs (12 atoms, 75 k-points): from 4 s (bands at 3 k-points) to 12 s (bands at 8 k-points) on 16 vCPUs, summing to 44 s.", "Gaussian-process model of a hybrid's correction to the bands, 3 runs: 1 s each on 4 vCPUs (Intel Xeon), summing to 3 s.", "HSE06+SOC single point with band energies, 2 runs (12 atoms, 24 k-points, light settings): 60 s (bands at 20 k-points) and 1.9 min (bands at 25 k-points) on 16 vCPUs.", "BoltzTraP2, band interpolation and Boltzmann transport (12 atoms, 7 bands, 100 irreducible k-points): 5 s on 4 vCPUs (Intel Xeon).", "BoltzTraP2, band interpolation and search for valleys (12 atoms, 7 bands, 100 irreducible k-points): 2 s on 4 vCPUs (Intel Xeon).", "Together these used 59 vCPU-minutes."]}}